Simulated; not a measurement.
{"formula": "SiO2", "space_group": "R-3m", "property": "electric field gradients and quadrupole couplings", "method": {"name": "r²SCAN", "program": "dft", "known_error": "In our tests on 74 crystals, 83 quadrupole couplings of various elements lay typically 10% from the measured ones, and within 25% four times in five, though small ones can be far off."}, "notes": ["The gradients are for atoms at rest. Vzz is the tensor's principal value of largest size. A coupling is the size of eQVzz/h, for the isotope's tabulated quadrupole moment Q (Stone, IAEA, INDC(NDS)-0833, 2021). A site's number counts its element's sites in the structure's order.", "The remaining notes are on the crystal's structure and ground state.", "The gap in r²SCAN is typically 20 to 30% too narrow, by our tests."], "caution": "Some of these results are doubtful; see the notes after them.", "values": {"sites": {"Si": {"Vzz_1e21_V_per_m2": -0.89, "asymmetry": 0.94}, "O1": {"Vzz_1e21_V_per_m2": 9.16, "asymmetry": 0.16, "Vzz_axis": "along c", "isotope": "17O", "quadrupole_coupling_size_MHz": 5.67, "highest_NQR_line_MHz": 1.69}, "O2": {"Vzz_1e21_V_per_m2": 9.44, "asymmetry": 0.14, "Vzz_axis": "at 16° to its shortest bond (to Si)", "isotope": "17O", "quadrupole_coupling_size_MHz": 5.84, "highest_NQR_line_MHz": 1.75}, "O3": {"Vzz_1e21_V_per_m2": 9.15, "asymmetry": 0.1, "Vzz_axis": "at right angles to c", "isotope": "17O", "quadrupole_coupling_size_MHz": 5.66, "highest_NQR_line_MHz": 1.69}, "O4": {"Vzz_1e21_V_per_m2": 9.5, "asymmetry": 0.15, "Vzz_axis": "at right angles to c", "isotope": "17O", "quadrupole_coupling_size_MHz": 5.88, "highest_NQR_line_MHz": 1.76}}}, "structure": {"cell": {"a": 13.601, "c": 14.837}, "sites": [["Si", "36i", 0.0001, 0.2287, 0.1043], ["O", "18f", 0.2624, 0, 0], ["O", "18g", 0.3527, 0, 0.5], ["O", "18h", 0.099, 0.901, 0.8788], ["O", "18h", 0.1201, 0.8799, 0.1304]], "relaxed_in": "r²SCAN", "starting_structure": "a calculated one from the Materials Project"}, "ground_state": {"method": "r²SCAN", "program": "dft", "energy_above_hull_meV_per_atom": 21, "magnetic_order": "none"}, "notes_on_the_results": {"notes": ["By Löwdin's projections, O1's p orbital along the axis of Vzz holds 1.59 electrons, and the two across it 1.82 each on average; O2's p orbital along the axis of Vzz holds 1.59 electrons, and the two across it 1.82 each on average; O4's p orbital along the axis of Vzz holds 1.59 electrons, and the two across it 1.82 each on average. These counts move charge from anions to cations, so they compare only between sites with like neighbours, and to about 0.03 electron. In our tests such counts followed large changes of a gradient, but not always those of about 10%.", "Where the asymmetry is near 1, Vzz's sign and axis say little.", "The remaining notes are on the crystal's structure and ground state.", "The crystal lies 21 meV per atom above another structure of this formula, a measured one (COD 9005017) in space group P3_221."]}, "run_times": {"this_property": ["r²SCAN single point with electric field gradients (36 atoms, 54 k-points): 9 s on 16 vCPUs (AMD EPYC).", "r²SCAN single point (36 atoms, 54 k-points): 23 s on 16 vCPUs (AMD EPYC).", "Together these used 8.5 vCPU-minutes."]}}